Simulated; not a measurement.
{"subject": "Segregation of Ti in place of Si to the coincidence interface of C54 TiSi2(001) with Ta-terminated WC-type TaN(0001)", "series": ["Guests in place of Si at the coincidence interface of C54 TiSi2(001) with Ta-terminated WC-type TaN(0001), in which the guest changes", "Ti in place of Si at the interfaces of TiSi2 (C54), in which the other material or the faces that meet changes"], "method": "Plane-wave PAW r²SCAN, at a cutoff of 510 eV, with no spin–orbit coupling, zero-point energy or entropy. The periodic cell has 259 sites and one guest for every 1.38 nm² of the interface, 12.6 Å from its images. Its size is fixed, and its second interface, whose atoms are held, is 13.0 Å away across the TiSi2. The learned potential PET-MAD proposed forms at the interface from 112 starts. r²SCAN relaxed 8 of those forms, mostly the likeliest to be lowest. The perfect crystal, in a cell of 96 sites, was searched likewise. A guest beside a vacancy wasn't tried, and a large one may lie lower there. Nor was it tried on the sites of the TaN or inside that, where it may lie lower. Relaxations ran to 0.015 eV/Å, looser than the program's default, on 4 k-points with a Gaussian smearing of 0.25 eV. Each energy is a single point on 19 k-points, at a smearing of 0.15 eV, with a search for lower electronic states, extrapolated to no smearing. In those the program solves a few k-points and interpolates to the rest, which isn't its default, and the search's trials take a coarser mesh. The other cells' meshes are about as dense. The other methods are such single points on r²SCAN's lowest structures, scaled to their own volume of TiSi2: PBEsol (480 eV, lengths × 0.996) and RPBE (480 eV, lengths × 1.0114). Neighbours are an element's atoms up to 1.25 times as far as its nearest. A Bader charge is left out where the program warned that the basins are ill-defined. A segregation energy is a form's energy less that of the guest's lowest form in the perfect crystal, so a negative one means that the interface binds it. Whether the guest would dissolve or precipitate isn't tested.", "known_errors": "In our tests on 6 cases at interfaces, twice the area moved the lowest segregation energy by 0.04 eV on average (8% of the mean size, and at most 0.11 eV), and the change in the work of separation by 0.07 eV on average (8% of the mean size, and at most 0.18 eV). Harder searches on other potentials found a form over 0.05 eV lower, in the bulk or at the interface, in none of 20 random cases, and on the faces in 4 of 20. None of those tests had a compound wire or SiO2. ", "lab_check": "Too few measurements could be compared to pass or fail our segregation energies at interfaces. Against the only one, a loosely measured enthalpy at Al's interface with Al₂O₃, r²SCAN bound the guest too weakly, by 57% of the measured size.", "clean_interface": {"method": "r²SCAN", "surface_cells_of_wire_and_partner": [7, 19], "angle_between_their_shortest_lattice_vectors_deg": 4.2, "wire_strain_percent": 0, "partner_principal_strains_percent": [-1.2, -1.8], "wire_thickness_A": 13.0, "partner_thickness_A": 11.1, "wire_atoms_in_a_full_layer": 21, "wire_atoms_added_at_the_interface": 0, "wires_outer_layers": [{"atoms": 21, "spacing_from_the_partners_first_layer_A": 2.35}], "pairs_across_the_interface": {"Si-N": {"shortest_A": 3.7}, "Si-Ta": {"shortest_A": 2.55, "within_3.37_A": {"pairs_per_nm2": 26.2, "mean_A": 2.8}}, "Ti-N": {"shortest_A": 3.95}, "Ti-Ta": {"shortest_A": 2.62, "within_3.96_A": {"pairs_per_nm2": 21.8, "mean_A": 3.23}}}, "work_of_separation_J_m2": 4.22, "work_of_parting_one_layer_within_the_wire_J_m2": 2.88, "found_by": "learned potentials' searches over translations and the number of the wire's formula units, with the lowest forms relaxed in r²SCAN. The orientation and termination were chosen, and the interface was kept sharp."}, "doubts": ["Some of these results are doubtful; see the notes after them."], "in_the_perfect_crystal": [{"form": "in place of Si", "r²SCAN": {"site_without_the_guest": {"neighbours": "5 Si at a mean 2.66 Å and 5 Ti at a mean 2.67 Å", "Voronoi_volume_A3": 13.9}, "guest_to_neighbours_A": {"Si": [2.6, 2.61, 2.71, 2.71, 2.74, 3.05, 3.05, 3.19, 3.19], "Ti": [2.62, 2.62, 2.77, 2.82, 2.83]}, "guest_Voronoi_volume_A3": 14.4, "largest_move_of_the_host_A": 0.1, "guest_Bader_charge_e": 1.01, "guest_Hirshfeld_moment_muB": 0.0}, "PBEsol": {"guest_Hirshfeld_moment_muB": 0.0}, "RPBE": {"guest_Hirshfeld_moment_muB": 0.0}}], "at_the_interface": [{"form": "in place of Si, 1.3 Å from the plane", "such_places_per_nm2": 0.73, "r²SCAN": {"site_without_the_guest": {"neighbours": "3 Si at a mean 2.56 Å, 4 Ti at a mean 2.63 Å and 1 Ta at a mean 2.55 Å", "Voronoi_volume_A3": 14.1}, "guest_off_that_site_A": 1.17, "guest_to_neighbours_A": {"Si": [2.46, 2.49, 2.55, 2.55, 2.8], "Ti": [2.59, 2.71, 2.9], "Ta": [2.75, 3.0, 3.37]}, "guest_Voronoi_volume_A3": 14.4, "largest_move_of_the_host_A": 0.76, "guest_Bader_charge_e": 0.98, "guest_Hirshfeld_moment_muB": 0.0, "segregation_energy_eV": -1.0}, "PBEsol": {"guest_Hirshfeld_moment_muB": 0.0}, "RPBE": {"guest_Hirshfeld_moment_muB": 0.0}}, {"form": "in place of Si, 1.1 Å from the plane", "such_places_per_nm2": 0.73, "r²SCAN": {"site_without_the_guest": {"neighbours": "4 Si at a mean 2.68 Å, 2 Ta at a mean 2.67 Å and 4 Ti at a mean 2.74 Å", "Voronoi_volume_A3": 14.7}, "guest_to_neighbours_A": {"Si": [2.5, 2.57, 2.63, 2.65, 2.96], "Ti": [2.63, 2.84, 2.84, 2.94], "Ta": [2.69, 2.98, 3.33]}, "guest_Voronoi_volume_A3": 14.9, "largest_move_of_the_host_A": 0.26, "guest_Bader_charge_e": 1.02, "guest_Hirshfeld_moment_muB": 0.01, "segregation_energy_eV": -0.93}}, {"form": "in place of Si, 1.1 Å from the plane", "such_places_per_nm2": 0.73, "r²SCAN": {"site_without_the_guest": {"neighbours": "4 Si at a mean 2.67 Å, 2 Ta at a mean 2.68 Å and 4 Ti at a mean 2.74 Å", "Voronoi_volume_A3": 14.7}, "guest_to_neighbours_A": {"Si": [2.5, 2.56, 2.62, 2.64, 2.98], "Ti": [2.62, 2.83, 2.85, 2.95], "Ta": [2.67, 2.97, 3.33]}, "guest_Voronoi_volume_A3": 14.8, "largest_move_of_the_host_A": 0.26, "guest_Bader_charge_e": 1.01, "guest_Hirshfeld_moment_muB": 0.0, "segregation_energy_eV": -0.9}}, {"form": "in place of Si, 1.0 Å from the plane", "such_places_per_nm2": 0.73, "r²SCAN": {"site_without_the_guest": {"neighbours": "4 Si at a mean 2.73 Å, 4 Ti at a mean 2.76 Å and 3 Ta at a mean 2.81 Å", "Voronoi_volume_A3": 15.2}, "guest_off_that_site_A": 0.33, "guest_to_neighbours_A": {"Si": [2.56, 2.58, 2.62, 2.66, 3.04], "Ti": [2.66, 2.72, 2.73, 3.1], "Ta": [2.81, 2.84, 3.37, 3.46]}, "guest_Voronoi_volume_A3": 15.0, "largest_move_of_the_host_A": 0.28, "guest_Bader_charge_e": 1.03, "guest_Hirshfeld_moment_muB": 0.03, "segregation_energy_eV": -0.83}}, {"form": "off its site, 1.3 Å from the plane, with one Si site left empty 1.8 Å away", "such_places_per_nm2": 0.73, "r²SCAN": {"site_without_the_guest": {"neighbours": "3 Si at a mean 2.70 Å, 4 Ti at a mean 2.66 Å and 3 Ta at a mean 2.80 Å", "Voronoi_volume_A3": 14.8}, "guest_off_that_site_A": 1.81, "guest_to_neighbours_A": {"Si": [2.4, 2.54, 2.55, 2.73, 2.86], "Ti": [2.8, 3.15, 3.32], "Ta": [2.81, 3.1, 3.23]}, "guest_Voronoi_volume_A3": 16.8, "largest_move_of_the_host_A": 1.82, "guest_Bader_charge_e": 1.1, "guest_Hirshfeld_moment_muB": 0.0, "segregation_energy_eV": -0.76}}, {"form": "in place of Si, 1.2 Å from the plane", "such_places_per_nm2": 0.73, "r²SCAN": {"site_without_the_guest": {"neighbours": "5 Si at a mean 2.77 Å, 2 Ta at a mean 2.77 Å and 4 Ti at a mean 2.79 Å", "Voronoi_volume_A3": 15.1}, "guest_to_neighbours_A": {"Si": [2.52, 2.54, 2.7, 2.73, 2.88], "Ti": [2.69, 2.7, 2.76, 3.31], "Ta": [2.74, 3.02, 3.4]}, "guest_Voronoi_volume_A3": 15.3, "largest_move_of_the_host_A": 0.3, "guest_Bader_charge_e": 1.03, "guest_Hirshfeld_moment_muB": 0.02, "segregation_energy_eV": -0.73}}, {"form": "in place of Si, 1.1 Å from the plane (the roomiest site)", "such_places_per_nm2": 0.73, "r²SCAN": {"site_without_the_guest": {"neighbours": "3 Si at a mean 2.73 Å, 4 Ti at a mean 2.75 Å and 3 Ta at a mean 2.81 Å", "Voronoi_volume_A3": 15.4}, "guest_to_neighbours_A": {"Si": [2.53, 2.63, 2.73, 2.93, 3.02], "Ti": [2.65, 2.75, 2.83, 3.1], "Ta": [2.7, 3.07, 3.33]}, "guest_Voronoi_volume_A3": 15.9, "largest_move_of_the_host_A": 0.33, "guest_Bader_charge_e": 1.04, "guest_Hirshfeld_moment_muB": 0.09, "segregation_energy_eV": -0.73}}, {"form": "in place of Si, 3.4 Å from the plane (the tightest site)", "such_places_per_nm2": 0.73, "r²SCAN": {"site_without_the_guest": {"neighbours": "5 Si at a mean 2.59 Å and 5 Ti at a mean 2.68 Å", "Voronoi_volume_A3": 13.6}, "guest_to_neighbours_A": {"Si": [2.48, 2.52, 2.62, 2.71, 2.8, 2.97], "Ti": [2.65, 2.69, 2.71, 2.8, 3.01]}, "guest_Voronoi_volume_A3": 14.4, "largest_move_of_the_host_A": 0.24, "guest_Bader_charge_e": 1.01, "guest_Hirshfeld_moment_muB": 0.01, "segregation_energy_eV": -0.01}}], "lowest_form": {"segregation_energy_eV": {"r²SCAN": -1.0, "PBEsol": -0.82, "RPBE": -0.91}, "agreement": "The methods agree on the sign. In r²SCAN, PBEsol and RPBE the interface binds the guest. They span 0.18 eV, or 18% of the largest."}, "cohesion": {"method": "The cell is parted between its two materials by 13 Å of vacuum, with a dipole correction, and relaxed. The change in the work of separation is the guest's energy on the faces less that in its lowest form at the interface (Rice and Wang's measure), so a positive one strengthens it and a negative one embrittles it. This is ideal brittle parting, with no plasticity, and it matters only as far as the guest gathers there. r²SCAN relaxed 12 of the potential's forms on the faces. The two materials stay joined at the cell's second interface.", "lab_check": "This sort missed its lab check, of the sign of a guest's effect on adhesion. With the guest in the lowest form that counted on either face, r²SCAN (in some cases r²SCAN+rVV10) had the right sign in 12 of 13 cases where it lowers a measured adhesion, and in 6 of 11 where it raises one (3 of 11 before we found values on oxides' faces unsound, and stopped counting them). With the guest kept on the wire's face those were 9 of 13 and 9 of 11. Most of the measurements are loose, and a bare face can be far more reactive than a real one.", "doubts": ["Some of these results are doubtful; see the notes after them."], "with_the_guest_on_the_face_of_the_wire": {"form": "in place of Si, in the outermost plane of the face of TiSi2", "r²SCAN": {"site_without_the_guest": {"neighbours": "3 Si at a mean 2.56 Å and 4 Ti at a mean 2.71 Å"}, "guest_off_that_site_A": 0.35, "guest_to_neighbours_A": {"Si": [2.57, 2.57, 2.62, 2.67, 2.91], "Ti": [2.65, 2.8, 2.82, 3.05]}, "largest_move_of_the_host_A": 0.43, "guest_Bader_charge_e": 1.03, "guest_Hirshfeld_moment_muB": 0.01, "change_in_work_function_eV": 0.05, "segregation_energy_eV": -1.62}, "PBEsol": {"guest_Hirshfeld_moment_muB": 0.0}, "RPBE": {"guest_Hirshfeld_moment_muB": 0.0}, "change_in_work_of_separation_eV_per_guest": {"r²SCAN": -0.62, "PBEsol": -0.74, "RPBE": -0.62}}, "with_the_guest_on_the_face_of_the_other_material": {"form": "2.1 Å beyond the outermost plane of the face of TaN, with one Si site left empty on the other face", "r²SCAN": {"site_without_the_guest": {"neighbours": "3 Si at a mean 2.64 Å and 4 Ti at a mean 2.68 Å"}, "guest_to_neighbours_A": {"Ta": [2.72, 2.72, 2.72]}, "largest_move_of_the_host_A": 0.28, "guest_Hirshfeld_moment_muB": 1.76, "change_in_work_function_eV": -0.79}, "PBEsol": {"guest_Hirshfeld_moment_muB": 1.58}, "RPBE": {"guest_Hirshfeld_moment_muB": 1.63}}, "notes_on_the_results": {"doubts": ["In r²SCAN, on the faces, the cell without the guest is magnetic, which may be an artefact.", "The clean TiSi2 parts more easily within itself, so this isn't where the joint would break, and its own atoms may also gain by staying on the other face."]}}, "structure": {"about": "The lowest form at the interface, relaxed in r²SCAN, in Å, from the guest outwards. The interface is normal to z.", "cell": [[11.873, 4.132, 0.0], [2.315, 12.397, 0.0], [0.434, 0.321, 24.169]], "atoms": "Ti 0.00 0.00 0.00; Si 0.09 -2.43 0.39; Si 1.31 0.33 -2.10; Si -1.31 2.15 0.40; Si -1.08 -1.01 -2.08; Ti -2.53 -0.57 0.03; Ti 2.69 -0.33 0.01; Ta 0.53 1.17 2.44; Si 1.95 1.99 0.25; Ti -1.02 1.73 -2.09; Ta -1.11 -1.29 2.47; Ti 1.27 -2.38 -1.99; Ta 1.75 -1.49 2.46; Ta -2.40 1.27 2.50; Si 2.60 -2.86 0.26; N 0.37 -0.54 3.92; Si 1.41 3.10 -2.08; Ti 0.39 3.99 0.03; Si -3.52 0.34 -2.10; Si -2.40 -3.35 -0.16; Si -3.85 1.63 0.22; Ta 3.37 0.92 2.50; Si -1.07 0.34 -4.20; Si 3.67 -1.01 -2.20; Si 1.34 -1.03 -4.19; Si -1.06 -3.85 -2.11; N -0.89 2.05 3.94; Ti 3.69 1.70 -2.03; Ta -0.80 3.72 2.49; Ta 0.15 -3.90 2.55; N -2.50 -0.36 3.96; Ti 1.33 1.73 -4.20; Ti -3.50 -2.40 -2.12; Ta 2.10 3.53 2.47; N 1.99 1.85 3.95; Ta -4.02 -1.03 2.50; Ti -1.06 -2.42 -4.20; Ti -0.14 -4.98 0.06; Si -1.12 4.43 -1.99; Si -3.39 3.10 -2.01; Si 4.81 1.51 0.34; N -1.24 -2.96 3.94; Si -4.58 -2.18 0.31; Si 4.79 -1.78 -0.25; N 3.26 -0.78 3.90; Ta -2.73 -3.70 2.38; N 1.66 -3.17 3.94; Si -1.04 3.13 -4.19; Ta 4.63 -1.73 2.33; Ta 0.49 1.11 5.37; Si -3.42 -1.00 -4.25; Si 2.89 4.81 0.24; Si 3.68 0.36 -4.23; Si 3.59 -3.75 -2.16; Ta -1.12 -1.29 5.37; Si 1.38 -5.12 -2.03; Ta 3.01 -4.16 2.46; Ti -3.46 1.73 -4.20; Si 1.29 -3.79 -4.20; Ta 1.76 -1.50 5.35; Ta -3.63 3.91 2.44; N -3.78 2.25 3.94; N 0.72 4.43 3.95; Ta -2.39 1.32 5.38; Si 3.78 4.43 -1.99; Ti 3.71 -2.41 -4.28; Si 1.26 4.47 -4.17; Ti 1.31 5.83 -2.01; N -4.11 -2.74 3.92; Ti 0.14 -0.35 -6.33; Ta 3.37 0.88 5.37; Si 3.74 3.12 -4.17; Si -2.66 -5.84 0.30; Ta 4.98 3.26 2.49; N 4.88 1.61 3.95; N -2.16 4.67 3.95; Si -3.45 -5.14 -2.05; Ta -0.78 3.71 5.38; Si -3.45 -3.80 -4.21; Ta 0.89 6.09 2.51; Ta 0.14 -3.90 5.39; N -5.41 -0.12 3.94; Ti -4.88 -4.66 0.00; Si -1.00 -5.18 -4.21; Si 0.10 2.40 -6.31; Ta 2.10 3.50 5.39; Si -2.20 1.07 -6.32; Ta -4.01 -1.08 5.38; N 3.60 4.22 3.95; N 0.04 -5.57 3.97; N 0.37 -0.56 6.81; N 4.53 -3.40 3.88; Si 2.53 1.03 -6.32; Si -2.26 -1.73 -6.33; Ta -5.61 -3.45 2.48; Ti 5.67 4.19 0.00; Si 2.46 -1.74 -6.37; Ta -2.74 -3.68 5.36; Si -3.50 4.43 -4.25; Si 0.19 -3.08 -6.36; Si 6.05 3.13 -2.22; N -0.90 2.04 6.83; N -2.83 -5.35 3.93; Ta 4.64 -1.73 5.33; N -2.51 -0.35 6.83; Si -5.87 -3.79 -2.14; N 1.98 1.83 6.83; Ta 3.71 5.88 2.47; Ta 3.03 -4.11 5.36; N -1.24 -2.96 6.82; Ti -5.80 -2.40 -4.24; N 3.26 -0.78 6.80; Ta -3.66 3.93 5.36; N 1.64 -3.17 6.81; Ti -2.23 3.80 -6.37; Ti 2.51 3.81 -6.28; Ta -4.33 -6.06 2.48; Ti -4.61 -0.30 -6.36; Ti 4.90 -0.34 -6.32; Ta 4.98 3.27 5.38; Ti -2.22 -4.46 -6.34; Ti 3.67 5.86 -4.18; N -3.78 2.26 6.82; Ti 2.54 -4.45 -6.37; N 0.72 4.43 6.84; Ta 0.84 6.10 5.39; Si 0.16 5.23 -6.30; Si 4.78 6.67 0.21; Si -4.66 2.43 -6.39; Si 4.85 2.45 -6.32; Ta 0.48 1.10 8.27; Si -4.57 -3.07 -6.33; N -4.12 -2.75 6.83; Ta -1.13 -1.29 8.27; Ti -3.41 -6.55 -4.17; Si 0.21 1.07 -8.41; Ta -5.62 -3.47 5.37; N -2.16 4.66 6.82; N 4.87 1.60 6.83; Ta 1.76 -1.51 8.24; N -5.74 -5.13 3.90; Si 6.03 4.51 -4.24; Si 0.09 -1.72 -8.51; N -5.39 -0.14 6.82; Ta -2.40 1.32 8.28; Ti -2.21 -0.32 -8.43; Ti 6.06 5.93 -2.08; N 3.60 4.22 6.84; Ta 3.72 5.88 5.39; Si -4.80 -7.38 0.25; Si -5.76 -5.16 -4.22; N 0.02 -5.57 6.83; N 4.52 -3.39 6.81; Ti 2.52 -0.33 -8.52; Ta 3.37 0.89 8.27; Ti -5.76 -6.61 -2.14; Ta 6.58 5.69 2.45; Si 2.56 2.40 -8.38; Si -2.22 2.39 -8.49; Ta -0.79 3.71 8.28; N -2.86 -5.35 6.82; Ta 0.14 -3.91 8.27; Ta -4.36 -6.07 5.37; Ti 0.14 3.83 -8.40; Ta 2.09 3.49 8.30; Ta -4.01 -1.08 8.28; Si -2.22 -3.04 -8.48; N 5.22 6.61 3.94; Si 2.59 -3.05 -8.51; Si 2.46 6.57 -6.35; Ta -2.74 -3.68 8.28; Si 4.91 5.23 -6.35; Ta 4.64 -1.72 8.26; Ti 0.15 -4.46 -8.59; Si -4.51 1.07 -8.51; N 0.35 -0.57 9.67; Ta 3.02 -4.12 8.26; Si 4.89 1.09 -8.38; Si -4.65 -1.72 -8.42; Si -4.61 -5.89 -6.32; Ta -3.66 3.93 8.26; Si 4.85 -1.68 -8.45; N -0.90 2.04 9.71; N -2.50 -0.34 9.73; N 1.97 1.83 9.72; Ta 4.98 3.27 8.27; Si 2.59 5.17 -8.42; Ta 6.60 5.67 5.37; N -1.21 -2.98 9.71; N 3.28 -0.78 9.67; N -5.74 -5.13 6.82; N 1.65 -3.17 9.68; Ta 0.83 6.10 8.28; Si 6.08 7.26 -4.24; Ti -4.58 3.81 -8.60; Ti 4.92 3.82 -8.50; Si -2.23 -5.83 -8.51; Ti -4.56 -4.49 -8.42; Ta -5.62 -3.47 8.29; N -3.79 2.27 9.70; Ti 7.01 8.06 -0.02; Si -0.98 -0.82 -10.61; N 0.70 4.42 9.75; Ti -0.86 1.84 -10.55; Ta 3.71 5.88 8.28; N 5.22 6.61 6.82; Si 1.40 0.24 -10.81; Si 1.46 3.19 -10.33; N -4.12 -2.74 9.75; Ti 1.26 -2.58 -10.59; N -2.19 4.65 9.71; N 4.87 1.60 9.72; N -5.39 -0.16 9.68; Ta -4.36 -6.07 8.27; Si -3.42 0.18 -10.63; N 3.58 4.22 9.74; N 4.50 -3.38 9.68; N 0.01 -5.59 9.72; Ta 0.44 1.06 11.17; Ta 1.76 -1.47 11.06; Ti 3.74 1.76 -10.55; Ta -1.09 -1.35 11.21; Ti -3.59 -2.50 -10.54; Si 3.70 -0.86 -10.77; N -2.86 -5.33 9.70; Si -1.33 -3.60 -10.78; Ta -2.42 1.38 11.21; Si -3.07 3.08 -10.76; Ta 3.37 0.89 11.14; Si -0.78 4.58 -10.75; Si 4.86 6.55 -8.53; Ta -0.85 3.68 11.18; Ta 0.21 -3.93 11.17; Si -6.90 -7.22 -6.40; Ta -3.97 -1.04 11.18; Si 3.72 -3.65 -10.75; Ta 6.60 5.66 8.26; Ta 2.09 3.49 11.30; Si 1.46 -5.22 -10.73; Si -4.51 -7.22 -8.54; Ta -2.69 -3.67 11.18; Ti 1.48 5.88 -10.53; Si 3.78 4.39 -10.75; Ta 4.61 -1.75 11.18; Si -5.81 -0.85 -10.80; Ta 3.01 -4.11 11.19; N -5.74 -5.13 9.74; Ta -3.75 3.95 11.17; Si -5.87 -3.81 -10.33; Si -3.53 -5.26 -10.76; Ta 4.97 3.28 11.15; Ta 0.80 6.08 11.17; N 5.21 6.61 9.70; Ta -5.63 -3.47 11.29; Ta 3.73 5.92 11.21; Ta -4.33 -6.06 11.17; Ti -5.88 -6.46 -10.55; Ti 6.23 6.09 -10.59; Ta 6.58 5.61 11.08"}, "notes_on_the_results": {"doubts": ["A form that counts at the interface moves three or more of the host's atoms by over 0.6 Å in this narrow cell, so its energy may depend on the coverage. ", "In r²SCAN, at the interface, the cell without the guest is magnetic, which may be an artefact."]}, "run_times": ["relaxations with the learned potential PET-MAD, which propose the guest's sites, 3 runs (96 to 259 atoms): 57 to 2,214 s each on 16 vCPUs (AMD EPYC).", "r²SCAN relaxation, 2 runs (96 atoms): 71 to 132 s each on 8 vCPUs (AMD EPYC).", "r²SCAN single point, with a search for lower electronic states, in the DFT code, 2 runs (96 atoms): 318 to 568 s each on 8 vCPUs (AMD EPYC, Intel Xeon).", "PBEsol stresses of the perfect crystal, for its lattice, in the DFT code (6 atoms): 76 s on 16 vCPUs (AMD EPYC).", "PBEsol single point, with a search for lower electronic states, in the DFT code, 2 runs (96 atoms): 182 to 204 s each on 8 vCPUs (AMD EPYC).", "RPBE stresses of the perfect crystal, for its lattice, in the DFT code (6 atoms): 59 s on 16 vCPUs (AMD EPYC).", "RPBE single point, with a search for lower electronic states, in the DFT code, 2 runs (96 atoms): 148 to 253 s each on 8 vCPUs (AMD EPYC).", "r²SCAN relaxation, 28 runs (259 atoms): 25 to 105 s each on one H200.", "r²SCAN relaxation, 2 runs (259 atoms): 1,380 to 1,460 s each on 16 vCPUs (AMD EPYC).", "r²SCAN single point, with a search for lower electronic states, in the DFT code, 14 runs (259 atoms): 161 to 525 s each on one H200.", "PBEsol single point, with a search for lower electronic states, in the DFT code, 6 runs (259 atoms): 62 to 108 s each on one H200.", "RPBE single point, with a search for lower electronic states, in the DFT code, 6 runs (259 atoms): 83 to 170 s each on one H200."]}